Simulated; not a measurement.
{"formula": "C8H8Cu2N8", "space_group": "P2_1/c", "property": "electric field gradients and quadrupole couplings", "method": {"name": "r²SCAN+rVV10", "program": "dft", "known_error": "In our tests on 74 crystals, 83 quadrupole couplings of various elements lay typically 10% from the measured ones, and within 25% four times in five, though small ones can be far off."}, "notes": ["The gradients are for atoms at rest. Vzz is the tensor's principal value of largest size. A coupling is the size of eQVzz/h, for the isotope's tabulated quadrupole moment Q (Stone, IAEA, INDC(NDS)-0833, 2021). A site's number counts its element's sites in the structure's order.", "Our tests had no ²H, and no ¹⁴N in a molecule. Where water or a CH₃, NH₃ or NH₄ group turns, a measured coupling is an average, and can be far smaller.", "The remaining notes are on the crystal's structure and ground state.", "The gap in r²SCAN+rVV10 is typically 20 to 30% too narrow, by our tests."], "caution": "Some of these results are doubtful; see the notes after them.", "structure": {"cell": {"a": 5.961, "b": 12.711, "c": 8.429, "beta": 118.93}, "sites": [["Cu", "4e", 0.038, 0.1526, 0.4962], ["C", "4e", 0.0302, 0.0286, 0.0878], ["C", "4e", 0.0597, 0.2461, 0.3364], ["C", "4e", 0.4382, 0.5622, 0.8049], ["C", "4e", 0.479, 0.1013, 0.2545], ["N", "4e", 0.0555, 0.2013, 0.7207], ["N", "4e", 0.2914, 0.5657, 0.1319], ["N", "4e", 0.304, 0.0234, 0.2118], ["N", "4e", 0.3176, 0.0388, 0.6004], ["H", "4e", 0.0227, 0.6115, 0.4368], ["H", "4e", 0.0694, 0.0083, 0.8468], ["H", "4e", 0.3504, 0.637, 0.8017], ["H", "4e", 0.4294, 0.1803, 0.202]], "relaxed_in": "r²SCAN+rVV10", "starting_structure": "a measured one from the Crystallography Open Database"}, "values": {"sites": {"Cu": {"Vzz_1e21_V_per_m2": -4.29, "asymmetry": 0.58, "Vzz_axis": "towards a neighbouring C", "isotope": "63Cu", "quadrupole_coupling_size_MHz": 22.8, "highest_NQR_line_MHz": 12.0}, "C1": {"Vzz_1e21_V_per_m2": 3.75, "asymmetry": 0.45}, "C2": {"Vzz_1e21_V_per_m2": -6.21, "asymmetry": 0.03}, "C3": {"Vzz_1e21_V_per_m2": -2.33, "asymmetry": 0.01}, "C4": {"Vzz_1e21_V_per_m2": -2.32, "asymmetry": 0.01}, "N1": {"Vzz_1e21_V_per_m2": -5.96, "asymmetry": 0.04, "isotope": "14N", "quadrupole_coupling_size_MHz": 2.95, "highest_NQR_line_MHz": 2.24}, "N2": {"Vzz_1e21_V_per_m2": -7.05, "asymmetry": 0.86, "isotope": "14N", "quadrupole_coupling_size_MHz": 3.48, "highest_NQR_line_MHz": 3.36}, "N3": {"Vzz_1e21_V_per_m2": -4.62, "asymmetry": 0.11, "isotope": "14N", "quadrupole_coupling_size_MHz": 2.28, "highest_NQR_line_MHz": 1.78}, "N4": {"Vzz_1e21_V_per_m2": -7.25, "asymmetry": 0.82, "isotope": "14N", "quadrupole_coupling_size_MHz": 3.58, "highest_NQR_line_MHz": 3.42}, "H1": {"Vzz_1e21_V_per_m2": 2.6, "asymmetry": 0.09, "isotope": "2H", "quadrupole_coupling_size_MHz": 0.18, "highest_NQR_line_MHz": 0.139}, "H2": {"Vzz_1e21_V_per_m2": 2.63, "asymmetry": 0.08, "isotope": "2H", "quadrupole_coupling_size_MHz": 0.182, "highest_NQR_line_MHz": 0.14}, "H3": {"Vzz_1e21_V_per_m2": 2.79, "asymmetry": 0.09, "isotope": "2H", "quadrupole_coupling_size_MHz": 0.193, "highest_NQR_line_MHz": 0.149}, "H4": {"Vzz_1e21_V_per_m2": 2.83, "asymmetry": 0.1, "isotope": "2H", "quadrupole_coupling_size_MHz": 0.195, "highest_NQR_line_MHz": 0.151}}}, "ground_state": {"method": "r²SCAN+rVV10", "program": "dft", "energy_above_hull_meV_per_atom": 247, "magnetic_order": "none"}, "notes_on_the_results": {"notes": ["By Löwdin's projections, Cu's d orbitals hold 9.64 electrons, and dxy + dx²−y² − (dxz + dyz)/2 − dz² is +0.09, with z along the axis of Vzz. These counts move charge from anions to cations, so they compare only between sites with like neighbours, and to about 0.03 electron. A positive imbalance makes Vzz more positive, but uneven p orbitals, which aren't counted, often outweigh it.", "Where the asymmetry is near 1, Vzz's sign and axis say little."]}, "run_times": {"this_property": ["r²SCAN+rVV10 single point with electric field gradients (52 atoms, 90 k-points): 27 s on 16 vCPUs (AMD EPYC).", "r²SCAN+rVV10 single point (52 atoms, 90 k-points): 41 s on 16 vCPUs (AMD EPYC).", "Together these used 18 vCPU-minutes."]}}